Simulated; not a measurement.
{"formula": "Y5ScN6", "space_group": "C2/m", "property": "point defect", "of": {"defect": "interstitial H"}, "method": {"name": "HSE06 supercell at one k-point, with the atoms held where r²SCAN left them after a search in PBEsol, and corrected for its size", "program": "VASP 6.6.1, with our DFT code for the band gap and the permittivities, and pydefect 0.10.1 for the correction", "known_error": "Hydrogen's levels were 0.09 eV from measured ones on average in eight semiconductors."}, "notes": ["Charges from +1 to −1 were calculated, in a supercell of 60 atoms whose images lie 9.7 Å apart. There, at one mean-value k-point, away from Γ, VASP relaxed eleven defect structures with PBEsol, and then, with r²SCAN, the best at each charge that the defect held. A relaxation stops, often at its first step in the second functional, once it is predicted to gain under 4 meV more in the first or 8 meV in the second, and that gain is counted. One that runs out of steps may have up to 50 meV left. The size correction (after Kumagai and Oba) uses a static permittivity of 94 to 135 by axis.", "Only its likeliest places were calculated, so a lower one may have been missed. Only the nearest neighbours are listed, so longer bonds may be left out.", "A shallow level's depth isn't the hybrid's own, since the model takes its mass and permittivity from the study in r²SCAN."], "caution": "Some of these results are doubtful; see the notes after them.", "values": {"host_band_gap_eV": 1.07, "stable_charges": [1, 0], "transition_levels": [{"charges": "+1/0", "above_valence_band_eV": 1.07, "below_conduction_band_eV": 0.0, "kind": "shallow donor"}]}, "structure": {"cell": {"a": 5.923, "b": 10.26, "c": 5.92, "beta": 109.47}, "sites": [["Y", "2a", 0, 0, 0], ["Y", "4g", 0, 0.335, 0], ["Y", "4h", 0, 0.1669, 0.5], ["Sc", "2d", 0, 0.5, 0.5], ["N", "4i", 0.2568, 0, 0.7452], ["N", "8j", 0.2443, 0.3375, 0.7455]], "relaxed_in": "r²SCAN", "starting_structure": "a calculated one from the Alexandria database"}, "ground_state": {"method": "r²SCAN", "program": "our DFT code", "energy_above_hull_meV_per_atom": 35, "magnetic_order": "none"}, "notes_on_the_results": {"notes": ["VASP then ran HSE06 on two of the defect's structures and on the perfect cell, with the atoms held. Those are the states that were stable in r²SCAN or might become so, and the hybrid hasn't tested any other charge. The valence-band top is the perfect cell's highest level, moved by r²SCAN's step from its k-point to the true top, and the gap of 1.1 eV is HSE06's by our DFT code.", "As the Fermi level rises through the gap, the defect's charge goes from +1 to 0. (+1/0) is shallow: no deeper state of its electron was found, and a hydrogen-like model with a calculated band mass of 0.23 free-electron masses binds it by under 0.01 eV. No negative state was found to be stable in the gap.", "Counting from the valence-band top, the study from r²SCAN's energies, in the same gap, has (+1/0) shallow, under 0.01 eV from the conduction-band bottom by a hydrogen-like model.", "At a charge of +1, it has 1 N at 1.02 Å.", "In HSE06 some of the charge is in a band at a charge of 0, so that state is left out.", "These further numbers aren't settled. A state at a charge of 0 isn't counted, since some of the charge is in a band. If it is counted, then by HSE06's own states, at +1 and 0, (+1/0) lies 0.43 eV inside the conduction band. The energy of so spread an electron depends on the cell. At its one k-point, the perfect crystal's lowest empty level lies 0.65 eV above the conduction-band bottom, and the electron gains up to 0.15 eV by exchange with itself.", "The remaining notes are on the crystal's structure and ground state.", "At its size, the gap in r²SCAN is typically 20 to 40% too narrow, by our tests, and can be under half the real one."]}, "run_times": {"this_property": ["Our DFT code, r²SCAN single point (12 atoms, 4×4×4 k-mesh): 7 s on 4 vCPUs (AMD EPYC).", "Our DFT code, HSE06 single point with band energies (12 atoms, 100 k-points, bands at 5 k-points): 63 s on 16 vCPUs (AMD EPYC).", "Our DFT code, r²SCAN single point with band energies (12 atoms, 5×5×5 k-mesh, bands at 4 k-points): 13 s on 4 vCPUs (AMD EPYC).", "Our DFT code, r²SCAN DFPT Γ-point phonons, permittivity and Born charges with their ground state (12 atoms, 135 k-points, 525-point k-mesh for the density and further k-points of its own for the field's response): 1.7 min on 16 vCPUs (AMD EPYC).", "pydefect, finite-size charge corrections, 12 runs: 2 s each on 4 vCPUs (Intel Xeon), summing to 24 s.", "Its runs, timed or not, include those on the perfect crystal, and the semilocal search for the defect's structures."]}}